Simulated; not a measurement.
{"formula": "Sr16Ti12O39", "space_group": "P1", "property": "relaxed structure and formation energy", "method": {"name": "r²SCAN+U (U = 1.4 eV on Ti)", "program": "dft", "known_error": "On oxides and halides with a U in our tests, it missed measured formation enthalpies by 0.03 eV per atom and volumes by 1% on average. Its competing phases and elements may have used any of our builds. Put on one zero, their energies agreed within 0.13 meV per atom in nine of ten, but about one magnetic run in fifty ended in another state."}, "notes": ["A learned potential took the relaxation's first steps, and DFT finished it. No distortion of lower symmetry was looked for, except any that an order of spins or orbitals brings, so the crystal may be unstable against one.", "The hull is built from a list of measured and predicted phases of these elements, in the same method. Most of those were relaxed by a learned potential and then loosely by DFT, which in a few left the potential's cell as it was.", "The energies of the metals with a U, and of O₂, F₂ and Cl₂, each have a shift that is fitted to measured formation enthalpies.", "The states at the Fermi level are averaged over about 0.1 eV.", "A label such as Sr1 counts that element's sites, in the structure's order.", "The formation energy is relative to fcc Sr (ferromagnetic in r²SCAN, unlike the real metal; the moments lower that metal by about 8 meV per Sr atom), Ti's fitted energy and O₂'s fitted energy.", "Our list of phases has no other structure of this formula, so none was compared.", "r²SCAN+U can choose the wrong magnetic order, or give one to a crystal that really has none.", "A U can give moments to a compound with one d electron that really has none, as it does the metal SrVO₃, and VO₂, whose ions really pair."], "caution": "Some of these results are doubtful; see the notes after them.", "structure": {"cell": {"a": 7.85, "b": 8.761, "c": 14.344, "alpha": 79.44, "beta": 82.14, "gamma": 63.38}, "sites": [["Sr", "1a", 0, 0, 0], ["Sr", "1a", 0.031, 0.072, 0.7228], ["Sr", "1a", 0.0595, 0.1417, 0.4569], ["Sr", "1a", 0.1962, 0.4457, 0.266], ["Sr", "1a", 0.2253, 0.5146, 1.0001], ["Sr", "1a", 0.2636, 0.5809, 0.7229], ["Sr", "1a", 0.3023, 0.6422, 0.4576], ["Sr", "1a", 0.4515, 0.9355, 0.2658], ["Sr", "1a", 0.4827, -0.0001, 1.0001], ["Sr", "1a", 0.5179, 0.0717, 0.7233], ["Sr", "1a", 0.5518, 0.1405, 0.461], ["Sr", "1a", 0.7076, 0.4459, 0.2644], ["Sr", "1a", 0.7427, 0.5148, 0.9999], ["Sr", "1a", 0.7763, 0.5815, 0.7229], ["Sr", "1a", 0.807, 0.6463, 0.4575], ["Sr", "1a", 0.9622, 0.9365, 0.2656], ["Ti", "1a", 0.0952, 0.222, 0.141], ["Ti", "1a", 0.1296, 0.2913, 0.8641], ["Ti", "1a", 0.1639, 0.362, 0.5825], ["Ti", "1a", 0.345, 0.7216, 0.1413], ["Ti", "1a", 0.381, 0.7891, 0.8626], ["Ti", "1a", 0.416, 0.8586, 0.5808], ["Ti", "1a", 0.5926, 0.2179, 0.1572], ["Ti", "1a", 0.6314, 0.295, 0.8487], ["Ti", "1a", 0.6665, 0.364, 0.5737], ["Ti", "1a", 0.8449, 0.7226, 0.1413], ["Ti", "1a", 0.8786, 0.7941, 0.8626], ["Ti", "1a", 0.9143, 0.8649, 0.5807], ["O", "1a", 0.0045, 0.5439, 0.8596], ["O", "1a", 0.0383, 0.6118, 0.5878], ["O", "1a", 0.0786, 0.1868, 0.2808], ["O", "1a", 0.0951, 0.7224, 0.1402], ["O", "1a", 0.1117, 0.2573, 0.0003], ["O", "1a", 0.1299, 0.7918, 0.8617], ["O", "1a", 0.1484, 0.3258, 0.7253], ["O", "1a", 0.1645, 0.8605, 0.5856], ["O", "1a", 0.1797, 0.3971, 0.4437], ["O", "1a", 0.2232, 0.9652, 0.142], ["O", "1a", 0.2559, 0.0409, 0.8597], ["O", "1a", 0.2897, 0.1089, 0.5874], ["O", "1a", 0.3326, 0.6764, 0.2809], ["O", "1a", 0.3576, 0.2244, 0.1313], ["O", "1a", 0.3588, 0.7637, 0.001], ["O", "1a", 0.3846, 0.2893, 0.8718], ["O", "1a", 0.4044, 0.8126, 0.7248], ["O", "1a", 0.4154, 0.3613, 0.5832], ["O", "1a", 0.4298, 0.8984, 0.4427], ["O", "1a", 0.4747, 0.4675, 0.131], ["O", "1a", 0.5077, 0.5287, 0.877], ["O", "1a", 0.5408, 0.6101, 0.5815], ["O", "1a", 0.576, 0.1855, 0.2859], ["O", "1a", 0.5952, 0.7223, 0.1401], ["O", "1a", 0.6298, 0.7918, 0.8622], ["O", "1a", 0.6459, 0.3263, 0.7226], ["O", "1a", 0.6645, 0.8613, 0.5845], ["O", "1a", 0.6846, 0.398, 0.4398], ["O", "1a", 0.7178, 0.9817, 0.1307], ["O", "1a", 0.7484, 0.0473, 0.8772], ["O", "1a", 0.7894, 0.1137, 0.581], ["O", "1a", 0.8223, 0.6984, 0.2808], ["O", "1a", 0.8346, 0.2244, 0.132], ["O", "1a", 0.8663, 0.7501, 0.001], ["O", "1a", 0.8729, 0.2896, 0.8707], ["O", "1a", 0.8895, 0.84, 0.7248], ["O", "1a", 0.9137, 0.3613, 0.5851], ["O", "1a", 0.9357, 0.8932, 0.4427], ["O", "1a", 0.9669, 0.4784, 0.1422]], "relaxed_in": "r²SCAN+U (U = 1.4 eV on Ti)", "before_relaxation": {"source": "a guess, made by putting other elements into another crystal's structure, and relaxing or resizing it with learned potentials", "space_group": "P1", "cell": {"a": 7.825, "b": 8.734, "c": 14.384, "alpha": 79.5, "beta": 82.18, "gamma": 63.39}, "sites": [["Sr", "1a", 0, 0, 0], ["Sr", "1a", 0.0289, 0.0725, 0.7241], ["Sr", "1a", 0.0596, 0.1412, 0.458], ["Sr", "1a", 0.1932, 0.4477, 0.2679], ["Sr", "1a", 0.2258, 0.5146, 1], ["Sr", "1a", 0.2639, 0.5801, 0.7242], ["Sr", "1a", 0.302, 0.6425, 0.4589], ["Sr", "1a", 0.45, 0.9344, 0.2677], ["Sr", "1a", 0.4822, 0.0012, 0.9999], ["Sr", "1a", 0.5175, 0.0725, 0.7247], ["Sr", "1a", 0.5521, 0.1401, 0.462], ["Sr", "1a", 0.7081, 0.4482, 0.2665], ["Sr", "1a", 0.7417, 0.516, 0.9999], ["Sr", "1a", 0.7747, 0.5808, 0.7242], ["Sr", "1a", 0.8066, 0.6466, 0.4589], ["Sr", "1a", 0.9645, 0.9349, 0.2677], ["Ti", "1a", 0.0946, 0.2229, 0.1404], ["Ti", "1a", 0.1283, 0.2917, 0.8643], ["Ti", "1a", 0.1636, 0.3617, 0.584], ["Ti", "1a", 0.3458, 0.7205, 0.1409], ["Ti", "1a", 0.3806, 0.7895, 0.8627], ["Ti", "1a", 0.4156, 0.8587, 0.5829], ["Ti", "1a", 0.5925, 0.218, 0.1593], ["Ti", "1a", 0.6311, 0.2953, 0.8493], ["Ti", "1a", 0.6661, 0.3636, 0.5755], ["Ti", "1a", 0.8436, 0.7256, 0.1408], ["Ti", "1a", 0.8782, 0.7945, 0.8628], ["Ti", "1a", 0.9141, 0.8642, 0.5829], ["O", "1a", 0.005, 0.5431, 0.8624], ["O", "1a", 0.0392, 0.611, 0.5886], ["O", "1a", 0.0786, 0.1871, 0.2796], ["O", "1a", 0.0957, 0.7222, 0.1414], ["O", "1a", 0.1125, 0.2565, 0.0028], ["O", "1a", 0.1313, 0.791, 0.8634], ["O", "1a", 0.149, 0.3255, 0.7269], ["O", "1a", 0.1656, 0.8601, 0.5864], ["O", "1a", 0.1816, 0.3961, 0.4456], ["O", "1a", 0.2206, 0.9715, 0.1416], ["O", "1a", 0.2564, 0.0405, 0.8624], ["O", "1a", 0.2899, 0.1093, 0.5882], ["O", "1a", 0.3302, 0.6827, 0.2811], ["O", "1a", 0.3526, 0.2238, 0.1353], ["O", "1a", 0.3611, 0.7607, 0.0029], ["O", "1a", 0.3852, 0.2892, 0.8729], ["O", "1a", 0.4034, 0.8155, 0.7259], ["O", "1a", 0.4164, 0.3607, 0.5849], ["O", "1a", 0.4314, 0.8979, 0.4448], ["O", "1a", 0.4751, 0.4667, 0.1349], ["O", "1a", 0.5092, 0.5309, 0.8753], ["O", "1a", 0.5416, 0.61, 0.5833], ["O", "1a", 0.5767, 0.185, 0.2868], ["O", "1a", 0.5955, 0.7227, 0.1412], ["O", "1a", 0.6307, 0.7921, 0.8634], ["O", "1a", 0.6477, 0.3261, 0.7236], ["O", "1a", 0.6652, 0.8612, 0.5861], ["O", "1a", 0.6846, 0.3969, 0.4421], ["O", "1a", 0.7179, 0.9813, 0.1344], ["O", "1a", 0.7512, 0.0462, 0.8754], ["O", "1a", 0.7906, 0.1128, 0.5829], ["O", "1a", 0.8256, 0.6924, 0.2809], ["O", "1a", 0.8396, 0.2237, 0.1357], ["O", "1a", 0.8657, 0.7524, 0.0029], ["O", "1a", 0.8747, 0.2894, 0.8716], ["O", "1a", 0.8931, 0.8363, 0.7259], ["O", "1a", 0.9146, 0.3608, 0.5858], ["O", "1a", 0.9359, 0.8927, 0.4448], ["O", "1a", 0.97, 0.4729, 0.1418]]}}, "values": {"formation_energy_eV_per_atom": -3.389, "energy_above_hull_meV_per_atom": 5, "band_gap_eV": 0.0, "states_at_fermi_level_per_eV_per_atom": 0.06, "unenhanced_sommerfeld_coefficient_mJ_per_K2_per_mol_of_atoms": 0.14, "density_g_per_cm3": 4.99, "volume_Å3_per_atom": 12.92, "magnetic_order": "ferrimagnetic", "kind_of_order_is_decided_in_this_method": true, "net_moment_μB_per_formula_unit": 0.68, "dimensions_of_bonding": 3, "is_polar": true, "nearest_neighbours_Å": {"Ti–O": 1.77, "Sr–O": 2.46}, "neighbours": {"Sr1, Sr5, Sr9 and Sr13": "11 O at 2.64 to 2.82 Å", "Sr2, Sr6, Sr10 and Sr14": "12 O at 2.70 to 2.96 Å [SrO₁₂ cuboctahedron]", "Sr3, Sr4, Sr7, Sr8, Sr11, Sr12, Sr15 and Sr16": "9 O at 2.46 to 2.85 Å", "Ti1": "6 O at 1.97 to 2.06 Å [TiO₆ octahedron, angles 86 to 94°]", "Ti2, Ti3, Ti4, Ti5, Ti6, Ti9, Ti10, Ti11 and Ti12": "6 O at 1.88 to 2.10 Å [TiO₆ octahedron, uneven bonds, angles 86 to 94°]", "Ti7 and Ti8": "5 O at 1.77 to 1.94 Å [TiO₅ square pyramid]", "O1, O2, O4, O5, O6, O7, O8, O10, O11, O12, O14, O15, O16, O17, O18, O20, O21, O22, O24, O25, O27, O29, O30, O31, O33, O34, O35, O36, O37 and O39": "2 Ti at 1.91 to 2.06 Å (162 to 180° apart) and 4 Sr at 2.58 to 2.96 Å", "O3, O9, O13, O19, O32 and O38": "1 Ti at 1.94 to 1.97 Å and 5 Sr at 2.48 to 2.83 Å", "O23 and O28": "1 Ti at 1.81 to 1.88 Å and 5 Sr (1 at 2.46 to 2.47 and 4 at 2.80 to 2.85 Å)", "O26": "2 Ti at 1.77 and 2.10 Å (179° apart) and 4 Sr (2 at 2.83, 1 at 2.84 and 1 at 2.85 Å)"}, "shortest_distances_of_other_pairs_Å": {"Sr–Ti": 3.21, "Sr–Sr": 3.69, "Ti–Ti": 3.87}, "lowest_mixture_of_other_formulas": [{"formula": "Sr4Ti3O10", "space_group": "I4/mmm", "share_of_atoms": 0.634, "formation_energy_eV_per_atom": -3.425, "structure_is_from": "the Materials Project"}, {"formula": "Sr3Ti2O7", "space_group": "I4/mmm", "share_of_atoms": 0.358, "formation_energy_eV_per_atom": -3.411, "structure_is_from": "the Materials Project"}, {"formula": "Ti", "share_of_atoms": 0.007}], "energy_above_that_mixture_meV_per_atom": 5}, "notes_on_the_results": {"notes": ["Through its 9 to 12 O, each Sr shares faces with 5 to 6 Sr and 4 to 8 Ti, edges with 0 to 4 Sr and 0 to 2 Ti, and corners with 8 to 12 Sr and 0 to 1 Ti. Through its 5 to 6 O, each Ti shares faces with 4 to 8 Sr, edges with 0 to 4 Sr, and corners with 0 to 1 Sr and 4 to 6 Ti (Ti–O–Ti 162 to 180°).", "The relaxed crystal is itself among the listed phases, one built by analogy with a form of Sr₁₆V₁₂O₃₉.", "The lowest calculated mixture of competing phases rests on the fitted energy of Ti, with which that metal's compounds are usually off by 0.1 eV for each of its atoms, and seldom by over 0.3. Alloys and other metal-rich compounds of Ti are left out in r²SCAN+U, and one of them might lower the mixture.", "Against the structure on which the magnetic orders were first compared, the lowest one's relaxation shifts atoms by up to 0.05 Å.", "Occupations of the d shells' natural orbitals, out of 1 for each spin, with U = 1.4 eV on Ti: Ti1, majority 0.75, 0.27, 0.22, 0.15 × 2 and minority 0.25, 0.22, 0.14, 0.13, 0.11; Ti2, majority 0.29 × 2, 0.27, 0.18, 0.17 and minority 0.29, 0.27, 0.18, 0.17, 0.16; Ti3, majority 0.29, 0.28 × 2, 0.17 × 2 and minority 0.29, 0.28, 0.20, 0.17 × 2; Ti4, majority 0.29, 0.28, 0.27, 0.17 × 2 and minority 0.29, 0.28, 0.19, 0.17 × 2. Other sites are left out.", "The electrons with a U may settle in several states, and this is the lowest that a search found in this cell.", "Its Fermi level lies about 0.6 eV above a gap of about 2.3 eV, with 4 electrons between them for every 134 atoms.", "The crystal comes out as a metal with its U, which suits insulators: a U favours moments, and an order of charges or orbitals that would open a gap can be missed."]}, "run_times": {"relaxation_and_ground_state": ["The learned potential PET-MAD, first guess at the structure, which DFT may not use (67 atoms): 27 s on 4 vCPUs (AMD EPYC).", "r²SCAN+U single point, 23 runs: from 31 s (67 atoms, 24 k-points, light settings) to 10 min (67 atoms, 144 k-points, spin-polarised) on 16 vCPUs (AMD EPYC), summing to 49 min.", "r²SCAN+U single point, 2 runs (134 atoms, 72 k-points, spin-polarised): 13 to 14 min each on 32 vCPUs (Intel Xeon).", "r²SCAN+U relaxation, 2 runs (spin-polarised): 12 min (67 atoms, 60 k-points, 8 steps) and 55 min (134 atoms, 24 k-points, 19 steps) on 16 vCPUs (AMD EPYC).", "r²SCAN+U relaxation (134 atoms, 30 k-points, spin-polarised, 8 steps): 16 min on 32 vCPUs (Intel Xeon).", "r²SCAN+U search for the lowest filling of the orbitals (134 atoms, 2 k-points, spin-polarised, light settings): 4.8 min on 16 vCPUs (AMD EPYC).", "r²SCAN+U single point with band energies (134 atoms, 72 k-points, bands at 104 k-points, spin-polarised): 20 min on 32 vCPUs (AMD EPYC).", "Together these used 66 vCPU-hours."]}}